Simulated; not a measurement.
{"formula": "Ti2NbTe6", "space_group": "C2/m", "property": "magnetic moments under pressure", "method": {"name": "r²SCAN+rVV10, from cells of slightly less and more volume with the shape and atoms relaxed, at 0 K", "program": "dft", "known_error": "In our tests of r²SCAN on three strongly magnetic metals, the net moment's fall with pressure was within 12% of the measured one in two of them, but three times too small in YFe₂, and in 29 crystals whose d ln m/d ln V was 1 or more, another meta-GGA found no magnetic order in half, and typically differed by a factor of two in the rest."}, "notes": ["Its molecules, chains or layers are only weakly bound to one another, so the modulus, and any slope per GPa, is rough.", "The values leave out spin–orbit coupling."], "caution": "The crystal's structure or ground state is in some doubt; see the notes after the results.", "structure": {"cell": {"a": 17.573, "b": 3.734, "c": 8.2, "beta": 110.37}, "sites": [["Ti", "4i", 0.3346, 0, 0.6698], ["Nb", "2a", 0, 0, 0], ["Te", "4i", 0.1687, 0, 0.0847], ["Te", "4i", 0.1669, 0, 0.5803], ["Te", "4i", 0.5005, 0, 0.7452]], "relaxed_in": "r²SCAN+rVV10", "starting_structure": "a calculated one from the Alexandria database"}, "values": {"log_moment_slope_with_log_volume": 3.44, "hydrostatic_bulk_modulus_GPa": 28.2}, "ground_state": {"method": "r²SCAN+rVV10", "program": "dft", "energy_above_hull_meV_per_atom": 27, "magnetic_order": "antiferromagnetic", "kind_of_order_is_decided_in_this_method": false}, "notes_on_the_results": {"notes": ["With 2% less and more volume (steps of 0.02 in ln V), and the shape and atoms relaxed, in the same magnetic order, the pressure changes by +0.62 and −0.51 GPa, which is a bulk modulus of 28.2 GPa. Each 1% of volume changes a by 0.47%, b by 0.20% and c by 0.47%, and the angles too.", "The integral of the spin density's size, which is 0.09 μB per atom, changes by −7.61% when squeezed and by +6.15% when stretched, so d ln m/d ln V is 3.44.", "The remaining notes are on the crystal's structure and ground state.", "The magnetic order is undecided, since the lowest states are too close to rank with confidence. Only some starts reach its moments, and DFT often gives such a metal moments that the real one lacks, so this one's may not be real."]}, "run_times": {"this_property": ["r²SCAN+rVV10 relaxation in a fixed cell, 9 runs (18 atoms, 192 k-points, spin-polarised): from 55 s (2 steps) to 4.5 min (4 steps) on 16 vCPUs, summing to 17 min."]}}